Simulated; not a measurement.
{"formula": "InGa2Sn", "space_group": "Cmcm", "property": "plasma frequency and Fermi velocity", "method": {"name": "r²SCAN", "program": "The DFT code and BoltzTraP2 26.3.1", "known_error": "In our tests on 28 metals, its plasma frequencies missed the measured ones by 13% in the median and were mostly too high, most of all in the magnets Fe and FeSn, at 1.7 and 2.6 times the measured."}, "notes": ["BoltzTraP2 interpolated the bands from 9638 irreducible k-points. The sums over the Fermi surface are at 300 K, without spin–orbit coupling. The plasma frequency is Drude's, unscreened. All electrons are taken to have one mean free path λ, which isn't calculated. Correlations that make electrons heavier are left out.", "The remaining notes are on the crystal's structure and ground state.", "r²SCAN puts grey tin, the reference for Sn, about 0.1 eV per atom too far below white tin, the metal (against the real difference in Mehl et al., arXiv:2010.07168). So a metal's formation energy can be about 0.1 eV too high for each Sn atom, as our fit to measured intermetallics also finds, with a wide scatter. That changes its energy above the hull only where elemental Sn is a competing phase."], "caution": "The crystal's structure or ground state is in some doubt; see the notes after the results.", "structure": {"cell": {"a": 4.29, "b": 11.792, "c": 7.272}, "sites": [["In", "4c", 0, 0.0575, 0.25], ["Ga", "8f", 0, 0.3907, 0.046], ["Sn", "4c", 0, 0.7762, 0.25]], "relaxed_in": "r²SCAN", "starting_structure": "a calculated one from the Alexandria database"}, "values": {"plasma_frequency_eV": 7.37, "rms_fermi_velocity_1e5_m_per_s": 10.7, "resistivity_times_mean_free_path_1e-16_ohm_m2": 10.3, "lowest_plasma_frequency_eV": 6.73, "highest_plasma_frequency_eV": 8.17, "resistivity_times_mean_free_path_along_best_axis_1e-16_ohm_m2": 8.59, "resistivity_times_mean_free_path_along_worst_axis_1e-16_ohm_m2": 12.0}, "ground_state": {"method": "r²SCAN", "program": "dft", "energy_above_hull_meV_per_atom": 113, "magnetic_order": "none"}, "notes_on_the_results": {"notes": ["The plasma frequency is 8.17 eV along c, 7.13 along b and 6.73 along a, with a root mean square of 7.37. On their own k-mesh, these sums have 0.41 states per eV and atom at the Fermi level.", "The resistivity times λ is 8.59 × 10⁻¹⁶ Ω m² along c, 11.0 along b and 12.0 along a, with a harmonic mean of 10.3.", "The remaining notes are on the crystal's structure and ground state.", "Started from a learned potential's guess instead, DFT relaxes the crystal into another form, with space group Cmcm and 23.07 Å³ per atom, which is 7 meV per atom lower, and which the energy above the hull doesn't count."]}, "run_times": {"this_property": ["r²SCAN single point with band energies (8 atoms, 240 k-points, bands at 83 k-points): 24 s on 4 vCPUs (Intel Xeon).", "r²SCAN single point with band energies, 14 runs (8 atoms, 240 k-points): from 7 s (bands at 320 k-points) to 63 s (bands at 2,410 k-points) on 16 vCPUs, summing to 7.5 min.", "BoltzTraP2, band interpolation and Boltzmann transport, 4 runs (8 atoms, 7 bands): from 11 s (83 irreducible k-points) to 18 s (1,326 irreducible k-points) on 4 vCPUs (AMD EPYC), summing to 58 s.", "BoltzTraP2, band interpolation and Boltzmann transport, 2 runs (8 atoms, 7 bands): 49 s (3,661 irreducible k-points) and 5.8 min (9,638 irreducible k-points) on 32 vCPUs (AMD EPYC).", "Together these used 5.6 vCPU-hours."]}}